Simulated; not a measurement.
{"formula": "Ba2Cu2CoO2S2", "space_group": "I4/mmm", "property": "dielectric response", "method": {"name": "r²SCAN finite displacements for the vibrations and the Born charges, by forces and Berry phases, and PBEsol+U (U = 3.32 eV on Co) perturbation theory for the electronic permittivity, at 0 K, in its magnetic order and averaged over that order's domains", "program": "dft", "known_error": "In our tests on magnetic insulators, nearly all with a U, PBEsol's electronic permittivity on its own structures was typically 17% above the measured one (17 crystals, whose mean errors ran from 5 to 40%), and in CrN, where it stood in as it does here, both permittivities were about 35% above those of one measured film."}, "notes": ["The indices and the reflectance, at normal incidence, hold well below the gap and above the vibrations, and the polarisability is by Clausius and Mossotti's relation. A single permittivity is a mean over directions, and the single index and the reflectance follow from the mean electronic permittivity. The principal indices are listed lowest first, and the birefringence is their spread.", "Tensors have x along a and y in the plane of a and b, and a Born tensor is that of the atom at its site's listed position, with a row for each direction of the field.", "The listed frequencies are harmonic, at Γ and transverse, with each degenerate set given once. Stability away from Γ wasn't calculated.", "The remaining notes are on the crystal's structure and ground state.", "r²SCAN can choose the wrong magnetic order, or give one to a crystal that really has none.", "r²SCAN puts the magnetic metals Cr, Fe and Co too low in energy beside many of their compounds, so this crystal's energy above the hull may be too high."], "caution": "Some of these results are doubtful; see the notes after them.", "values": {"static_permittivity": 17.6, "electronic_permittivity": 7.58, "ionic_permittivity": 10.0, "refractive_index": 2.75, "principal_refractive_indices": [2.677, 2.789, 2.789], "birefringence": 0.113, "reflectance_below_the_gap": 0.218, "electronic_polarisability_Å3_per_formula_unit": 25.5, "static_permittivity_tensor": [[16.8, 0, 0], [0, 16.8, 0], [0, 0, 19.2]], "electronic_permittivity_tensor": [[7.78, 0, 0], [0, 7.78, 0], [0, 0, 7.16]], "born_charges_e": [{"site": "Ba", "mean": 2.96, "tensor": [[2.61, 0, 0], [0, 2.61, 0], [0, 0, 3.65]]}, {"site": "Cu", "mean": 0.77, "tensor": [[1.0, 0, 0], [0, 1.0, 0], [0, 0, 0.31]]}, {"site": "Co", "mean": 2.4, "tensor": [[3.05, 0, 0], [0, 3.05, 0], [0, 0, 1.08]]}, {"site": "O", "mean": -2.74, "tensor": [[-2.35, 0, 0], [0, -3.37, 0], [0, 0, -2.49]]}, {"site": "S", "mean": -2.19, "tensor": [[-2.28, 0, 0], [0, -2.28, 0], [0, 0, -2.01]]}], "infrared_active_frequencies_cm-1": [70, 100, 146, 147, 165, 169, 293, 342, 470], "permittivity_that_each_adds": [0.0, 1.03, 0.04, 1.94, 0.46, 3.47, 2.23, 0.57, 0.28], "other_optical_frequencies_cm-1": [62, 88, 97, 150, 202, 234, 272], "highest_polar_longitudinal_frequency_cm-1": 488}, "structure": {"cell": {"a": 4.006, "c": 19.366}, "sites": [["Ba", "4e", 0, 0, 0.4036], ["Cu", "4d", 0, 0.5, 0.25], ["Co", "2a", 0, 0, 0], ["O", "4c", 0, 0.5, 0], ["S", "4e", 0, 0, 0.1812]], "relaxed_in": "r²SCAN", "starting_structure": "a calculated one from the Materials Project"}, "ground_state": {"method": "r²SCAN", "program": "dft", "energy_above_hull_meV_per_atom": 90, "magnetic_order": "antiferromagnetic"}, "notes_on_the_results": {"notes": ["Perturbation theory here doesn't take r²SCAN with spin, so the electronic permittivity is PBEsol+U's, on the same structure. HSE06 gave no electronic permittivity. The response to a field didn't converge with the k-points of our usual mesh, and no finer one was run. So PBEsol stood in for HSE06, with a U of 3.32 eV on Co. In our tests PBEsol+U's value was 8 to 34% above HSE06's in seven magnets, and 81% in one with a narrow gap, so it doesn't compare well with another crystal's in HSE06.", "Of the 10.0 that the ions add to the mean permittivity, 3.47 comes from the vibration at 169 cm⁻¹ (kinetic energy 79% S and 12% Ba), 2.23 from that at 293 cm⁻¹ (79% O and 20% Co) and 1.94 from that at 147 cm⁻¹ (37% Co, 28% S and 21% Ba). The lowest vibration that adds 0.1 or more is at 100 cm⁻¹ (50% Cu, 22% Ba, 15% S and 12% Co), and adds 1.03. The polar vibrations' mean frequency, weighted by what each adds and taken over inverse squares, is 165 cm⁻¹.", "The lowest optical vibration's kinetic energy is 77% Cu and 14% S, and the highest one's 95% O.", "With so narrow a gap the electronic permittivity can be far off.", "Whether it has a gap depends on its magnetic state, since it is a metal in at least one other that was tried.", "The structure's symmetry forbids piezoelectricity.", "For comparison, the crystal was relaxed again and calculated wholly in PBEsol, with a U of 3.32 eV on Co. Its volume there is 3.4% smaller. Its gap on the k-mesh is then 1.04 eV. That gives a mean electronic permittivity of 7.63 and a static one of 17.6, with the lowest vibration at 64 cm⁻¹. That relaxation, and any run in PBEsol with phonons or Berry phases, count in this record's times, but not in its values.", "A separate calculation in HSE06, on the structure that is given, and free to go on to a finer k-mesh, gave a mean electronic permittivity of 5.77.", "The remaining notes are on the crystal's structure and ground state.", "In its magnetic order, a distortion strains the crystal by up to 0.9%, which is averaged out in the structure that is given.", "Without a U, the gap in r²SCAN of a compound with moments on an open d shell can be several times too narrow."]}, "run_times": {"this_property": ["r²SCAN finite-difference Γ-point phonons with their ground state (18 atoms, 72 k-points, spin-polarised): 19 min on 16 vCPUs (AMD EPYC).", "r²SCAN single point with Berry-phase polarisation, 13 runs (18 atoms, 7×7×7 k-mesh, spin-polarised): 2.8 to 11 min each on 16 vCPUs (AMD EPYC), summing to 86 min.", "HSE06 single point (18 atoms, 32 k-points, spin-polarised): 69 s on 16 vCPUs (AMD EPYC).", "HSE06 DFPT permittivity and Born charges with their ground state (18 atoms, 32 k-points, spin-polarised): 43 min on 32 vCPUs (AMD EPYC).", "PBEsol+U single point, 8 runs (18 atoms, spin-polarised): from 13 s (24 k-points, light settings) to 55 s (128 k-points) on 4 vCPUs (AMD EPYC), summing to 3.9 min.", "PBEsol+U search for the lowest filling of the orbitals, 3 runs (18 atoms, 15 k-points, spin-polarised, light settings): 9 to 41 s each on 4 vCPUs (AMD EPYC), summing to 59 s.", "PBEsol+U single point with band energies, 2 runs (18 atoms, 128 k-points, spin-polarised): 27 s (bands at 44 k-points) and 29 s (bands at 99 k-points) on 16 vCPUs (AMD EPYC).", "PBEsol+U single point with band energies, 2 runs (18 atoms, 128 k-points, spin-polarised): 49 s (bands at 4 k-points) and 51 s (bands at 5 k-points) on 4 vCPUs (AMD EPYC).", "PBEsol+U DFPT permittivity and Born charges with their ground state (18 atoms, 72 k-points, 720-point k-mesh for the field's response in a reduced basis, spin-polarised): 8.9 min on 32 vCPUs (AMD EPYC).", "PBEsol+U relaxation (18 atoms, 75 k-points, spin-polarised, 6 steps): 23 s on 16 vCPUs (AMD EPYC).", "PBEsol+U DFPT Γ-point phonons, permittivity and Born charges with their ground state (18 atoms, 72 k-points, 720-point k-mesh for the field's response in a reduced basis, spin-polarised): 19 min on 32 vCPUs (AMD EPYC).", "Together these used 67 vCPU-hours."]}}